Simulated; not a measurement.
{"series": "Binding of L, with a charge of −1, to give Bi(III) with 4 × L, at a net charge of −1", "what_changes": "the ligand L", "about": "These values are gathered from the members' own records, and the series may have further members that aren't given here. A pair of members is compared in the methods that have both. The methods disagree on it if two put it in opposite orders, each by more than any stated margin, and it's otherwise too close to tell if one is within that margin. Signs are counted likewise. A percentage is null where the mean size is within the margin. Agreement between methods doesn't show that they're right.", "quantities": [{"quantity": "log₁₀ K of binding, with 12 outer waters", "methods_and_checks": ["Single points in def2-TZVPD and SMD water, with any CCSD(T) in a local approximation (DLPNO) and near its basis limit, on B3LYP-D4's structures and vibrations of the lowest forms that a learned potential proposed, at 25 °C. Any CCSD(T) has ωB97M-V's outer waters. All methods share their arrangements, which scatter by about 6 kJ/mol a solute, so small differences between members may be chance. Against 553 binding constants that were measured, or follow from measured constants, ωB97M-V's values with 12 outer waters were 2.5 powers of ten off on average (50% of their mean size), with a mean error of +1.8. The other methods' average misses were: PBE0-D3(BJ) 3.3, r²SCAN-D4 2.9, CCSD(T) 2.5 (on 131). Between like-charged cases that differ only in the ion or the ligand, the 2741 changes were off by 67% of their measured mean size, and 92% of the 1754 of a power of ten or more had the right sign. Within one oxidation state, the 2708 changes were off by 67% of their measured mean size, and 92% of the 1736 of a power of ten or more had the right sign. The check of ωB97M-V, whose marks were 2 powers of ten, 50% and 85%, was missed."], "members": [{"member": "chloride, as Cl⁻", "note": "[BiCl₃(H₂O)₃] + Cl⁻ ⇌ [BiCl₄(H₂O)₂]⁻ + H₂O.", "ωB97M-V": 0.7, "PBE0-D3(BJ)": 0.5, "r²SCAN-D4": 0.4, "CCSD(T)": 1.9}, {"member": "fluoride, as F⁻", "note": "[BiF₃(H₂O)₄] + F⁻ ⇌ [BiF₄(H₂O)]⁻ + 3 H₂O.", "ωB97M-V": 1.2, "PBE0-D3(BJ)": 1.1, "r²SCAN-D4": 0.7}], "agreement": {"margin": 0.5, "all methods": {"on_each_member's_sign": {"agree": 1, "disagree": 0, "too_close_to_tell": 1}, "on_each_pair's_order": {"agree": 0, "disagree": 0, "too_close_to_tell": 1}}, "PBE0-D3(BJ) against ωB97M-V": {"on_each_member's_sign": {"agree": 1, "disagree": 0, "too_close_to_tell": 1}, "on_each_pair's_order": {"agree": 0, "disagree": 0, "too_close_to_tell": 1}, "mean_difference": -0.15, "mean_absolute_difference_as_percent_of_the_mean_size": 15.8, "mean_absolute_difference_in_changes_between_members_as_percent_of_their_mean_size": null}, "r²SCAN-D4 against ωB97M-V": {"on_each_member's_sign": {"agree": 1, "disagree": 0, "too_close_to_tell": 1}, "on_each_pair's_order": {"agree": 0, "disagree": 0, "too_close_to_tell": 1}, "mean_difference": -0.4, "mean_absolute_difference_as_percent_of_the_mean_size": 42.1, "mean_absolute_difference_in_changes_between_members_as_percent_of_their_mean_size": null}}}, {"quantity": "log₁₀ K of binding, with no outer waters", "methods_and_checks": ["Single points in def2-TZVPD and SMD water, with any CCSD(T) in a local approximation (DLPNO) and near its basis limit, on B3LYP-D4's structures and vibrations of the lowest forms that a learned potential proposed, at 25 °C. Each species' form was chosen by ωB97M-V, allowing for outer waters, and so needn't be its lowest without them, or in another method. Against 553 binding constants that were measured, or follow from measured constants, ωB97M-V's values with no outer waters were 9.3 powers of ten off on average (185% of their mean size), with a mean error of +9.3. The other methods' average misses were: PBE0-D3(BJ) 10.0, r²SCAN-D4 10.1, LC-ωPBE-D3(BJ) 10.4, CCSD(T) 9.1 (on 188). Between like-charged cases that differ only in the ion or the ligand, the 2741 changes were off by 121% of their measured mean size, and 93% of the 1754 of a power of ten or more had the right sign. Within one oxidation state, the 2708 changes were off by 120% of their measured mean size, and 93% of the 1736 of a power of ten or more had the right sign. The check of ωB97M-V, whose marks were 2 powers of ten, 50% and 85%, was missed."], "members": [{"member": "chloride, as Cl⁻", "note": "[BiCl₃(H₂O)₃] + Cl⁻ ⇌ [BiCl₄(H₂O)₂]⁻ + H₂O.", "ωB97M-V": 6.7, "PBE0-D3(BJ)": 7.6, "r²SCAN-D4": 8.0, "LC-ωPBE-D3(BJ)": 6.7, "CCSD(T)": 8.0}, {"member": "fluoride, as F⁻", "note": "[BiF₃(H₂O)₂] + F⁻ ⇌ [BiF₄(H₂O)]⁻ + H₂O.", "ωB97M-V": 12.2, "PBE0-D3(BJ)": 12.2, "r²SCAN-D4": 13.3, "LC-ωPBE-D3(BJ)": 11.7, "CCSD(T)": 12.9}], "agreement": {"margin": 0.5, "all methods": {"on_each_member's_sign": {"agree": 2, "disagree": 0}, "on_each_pair's_order": {"agree": 1, "disagree": 0}}, "PBE0-D3(BJ) against ωB97M-V": {"on_each_member's_sign": {"agree": 2, "disagree": 0}, "on_each_pair's_order": {"agree": 1, "disagree": 0}, "mean_difference": 0.45, "mean_absolute_difference_as_percent_of_the_mean_size": 4.8, "mean_absolute_difference_in_changes_between_members_as_percent_of_their_mean_size": 16.4}, "r²SCAN-D4 against ωB97M-V": {"on_each_member's_sign": {"agree": 2, "disagree": 0}, "on_each_pair's_order": {"agree": 1, "disagree": 0}, "mean_difference": 1.2, "mean_absolute_difference_as_percent_of_the_mean_size": 12.7, "mean_absolute_difference_in_changes_between_members_as_percent_of_their_mean_size": 3.6}, "LC-ωPBE-D3(BJ) against ωB97M-V": {"on_each_member's_sign": {"agree": 2, "disagree": 0}, "on_each_pair's_order": {"agree": 1, "disagree": 0}, "mean_difference": -0.25, "mean_absolute_difference_as_percent_of_the_mean_size": 2.6, "mean_absolute_difference_in_changes_between_members_as_percent_of_their_mean_size": 9.1}, "CCSD(T) against ωB97M-V": {"on_each_member's_sign": {"agree": 2, "disagree": 0}, "on_each_pair's_order": {"agree": 1, "disagree": 0}, "mean_difference": 1.0, "mean_absolute_difference_as_percent_of_the_mean_size": 10.6, "mean_absolute_difference_in_changes_between_members_as_percent_of_their_mean_size": 10.9}}}, {"quantity": "the product's shortest bond from the centre to that ligand, in Å", "methods_and_checks": ["B3LYP-D4 in C-PCM water, with no outer waters. Each species' form was chosen by ωB97M-V, allowing for outer waters, and so needn't be its lowest without them, or in another method."], "members": [{"member": "chloride, as Cl⁻", "note": "In [BiCl₄(H₂O)₂]⁻.", "B3LYP-D4": 2.634}, {"member": "fluoride, as F⁻", "note": "In [BiF₄(H₂O)]⁻.", "B3LYP-D4": 2.12}]}]}